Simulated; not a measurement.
{"formula": "SiC", "crystal": "3C-SiC", "space_group": "F-43m", "property": "how much a point defect lowers the lattice thermal conductivity", "of": {"defect": "Br on C's site", "site": "4c (0.25, 0.25, 0.25)", "charge": 3, "unpaired_electrons": 0, "guest's_distance_from_that_site_in_r²SCAN_Å": 0.0, "masses_amu": {"Br": 79.9, "C": 12.0}, "1e20_per_cm3_as_percent_of_the_atoms": 0.1}, "series": ["Defects on C's site in 3C-SiC, at a charge of +3, as scatterers of heat", "Br on C's site in 3C-SiC, at each charge, as a scatterer of heat", "Br on C's site in different crystals, at a charge of +3, as a scatterer of heat"], "method": {"programs": "VASP 6.6.1 for the forces, phono3py 4.13 for three-phonon scattering and the Boltzmann equation, FourPhonon 1.3 for four-phonon scattering, and our own scripts for the sum over the three lowest branches, isotope scattering (by Tamura's formula), relaxations, force constants and T-matrix", "steps": ["The defect's spin and starting structure were taken from a separate search of ours in VASP, among several structures. By that search's energies in r²SCAN, set against HSE06's band edges, this is its stable charge for Fermi levels from 0 to 1.42 eV above the valence-band top, in a gap of 2.23 eV.", "It was relaxed in r²SCAN in supercells of 64 and 216 sites, and from r²SCAN's structure in HSE06 and in PBEsol in 64, each at that method's own lattice constants, in a uniform background charge. Since one k-point can distort a defect in the small supercell, r²SCAN relaxed it there with 4 symmetric ones, and the force that one alone then leaves was taken out of the other two methods' relaxations. Its distances and stretching constants are given for the large supercell in r²SCAN, and for the small one in the other two.", "In each of those, force constants were calculated for the guest and its first neighbours, and for any far-moved or spin-bearing atoms and their neighbours, by moves of ±0.02 Å, with symmetry used for equivalent atoms. HSE06 and PBEsol take the change from the small supercell to the large one from r²SCAN. Further out, to about 8 Å, the change in the force constants comes from the defect's strain and the pure crystal's third-order constants.", "Each phonon's rate of scattering is the T-matrix's, which holds to all orders for one defect in an endless crystal (after Mingo and others, 2010). It's averaged over the defect's orientations, multiplied by the concentration, and added to the phonon's other rates. A rate that is given for a frequency is a weighted mean over the phonons within about 12% of it, each scaled to it as the fourth power (or within about 20% and as the square, for the pure crystal's). So near a sharp resonance it can be far from the rate at that very frequency. Mass and bonds interfere, so their separate parts don't add up to the whole. A resonance here is a frequency at which one scattering channel's phase shift rises through an odd multiple of π/2, where that channel scatters as strongly as it can. It may be sharp or very broad, and is counted only if the shift goes on by at least 0.1π before it falls back. The shifts are found with the crystal's spectrum smoothed over about 0.2% of its highest frequency, so a resonance that needs a sharper feature of that spectrum, such as a flat band's edge, isn't counted. In 200 tests on coarser grids of frequencies and wavevectors, 96% gave the same result within 3%. In the others the lowest resonance moved by up to 60%, or was found on only one grid.", "The pure crystal was relaxed in each method, at 0 K and with no thermal expansion. HSE06's was relaxed in r²SCAN with the hybrid's change in the forces and stress added, as found in a supercell of 64 atoms.", "Its harmonic force constants come from moving each atom by ±0.02 Å, in r²SCAN in a supercell of 216 atoms. HSE06's and PBEsol's are those, plus the method's own difference from r²SCAN in 64 atoms. Each supercell has one k-point, away from Γ, and a cutoff of 420 eV. The dipoles' long-range part has VASP's Born charges in PBEsol, and the electronic permittivity in r²SCAN from our DFT code. It's multiplied by 1.02 in HSE06 and 0.92 in PBEsol, as fitted to their distant force constants.", "Its third- and fourth-order constants were fitted to the forces in small, randomly shaken supercells, in r²SCAN and in PBEsol. HSE06 has no fit of its own. It takes r²SCAN's, with the third order multiplied by 1.02, the ratio of the two methods' cubic forces in one shaken supercell.", "The conductivity is the lattice's alone, with three-phonon, four-phonon and natural isotope scattering, and is a mean over directions unless one is named. Relaxation times were summed over a mesh of 29,791 wavevectors, except in the three lowest branches, which our own script summed over 6,000 distinct ones that crowd towards Γ. There the three- and four-phonon rates are interpolated, with the three-phonon ones near Γ calculated on meshes two and four times as fine. For longer waves than were calculated, both are taken to fall as the square of the frequency. What the full solution of the Boltzmann equation adds to the relaxation times' result was taken from a mesh of 9,261 wavevectors, and the tunnelling between branches was added."], "known_error": "This method missed our pass mark against measurements at 300 K. For 11 impurities that give few free carriers, r²SCAN's added thermal resistivity is typically off by a factor of 1.6, either way, where the mark was 1.5. The worst three are off by 2.5 to 3, and the conductivity itself typically by 22%. Of 21 pairs of their samples that differ clearly, 15 are in the right order. A twelfth impurity gave no result. It's much worse for dopants that give free carriers. For five in Si, 3C-SiC and GaN, the measured added resistivity is typically four times r²SCAN's, and can be far more, probably because the carriers' own scattering is left out. So these values aren't those of a crystal with that many free carriers. The change in the force constants is cut off beyond the nearest atoms, in every method alike. Against r²SCAN's own forces for a frozen sound wave, on ten dopants, that put the bonds' part of the scattering off by about 10% in the middle of the acoustic band, and by a typical factor of 1.5 (2.7 at worst) at the lowest frequencies tested, either way. Against published calculations of 12 defects, r²SCAN's added resistivity is within 40% for nine. For three shallow dopants it's about two to four times smaller than theirs, which we haven't explained."}, "results": {"r²SCAN": {"mean_conductivity_at_300_K_without_free_carriers_W_per_m_K": {"pure": 477, "1e17 per cm³": 474, "1e18 per cm³": 450, "1e19 per cm³": 352, "1e20 per cm³": 181, "1e21 per cm³": 59.6}, "defects_per_cm3_that_lower_it_by": {"a tenth": 2.1e+18, "half": 4.6e+19}, "with_1e20_defects_per_cm3": {"fall_at_300_K_percent": 62, "added_thermal_resistivity_at_300_K_m_K_per_kW": 3.4, "conductivity_at_300_K_with_part_of_the_scattering_W_per_m_K": {"the change of mass alone": 205, "the change of the bonds alone": 276}, "other_conductivities_W_per_m_K": {"at 200 K": {"pure": 921, "with_defects": 254}, "at 400 K": {"pure": 317, "with_defects": 144}, "at 600 K": {"pure": 190, "with_defects": 104}, "with boundaries that limit free paths to 20 nm, at 300 K": {"pure": 37.9, "with_defects": 28.4}, "with boundaries that limit free paths to 100 nm, at 300 K": {"pure": 115, "with_defects": 58.2}, "with boundaries that limit free paths to 1000 nm, at 300 K": {"pure": 282, "with_defects": 92.5}}, "below_which_half_of_the_heat_is_carried_by_relaxation_times_at_300_K": {"frequency_THz": {"pure": 5.7}, "free_path_nm": {"pure": 470}}, "mean_scattering_rates_of_phonons_at_300_K_per_ns": {"2 THz": {"by_the_defects": 0.61, "by_their_mass_alone": 0.45, "by_their_bonds_alone": 0.1, "in_the_pure_crystal": 1.9}, "3 THz": {"by_the_defects": 5.0, "by_their_mass_alone": 3.1, "by_their_bonds_alone": 0.58, "in_the_pure_crystal": 9.2}, "4 THz": {"by_the_defects": 47, "by_their_mass_alone": 16, "by_their_bonds_alone": 2.2, "in_the_pure_crystal": 8.1}, "6 THz": {"by_the_defects": 190, "by_their_mass_alone": 260, "by_their_bonds_alone": 26, "in_the_pure_crystal": 25}, "8 THz": {"by_the_defects": 120, "by_their_mass_alone": 110, "by_their_bonds_alone": 170, "in_the_pure_crystal": 28}, "12 THz": {"by_the_defects": 110, "by_their_mass_alone": 63, "by_their_bonds_alone": 92, "in_the_pure_crystal": 100}}}, "lowest_resonance": {"frequency_THz": 5.1}, "the_guest's_neighbours": [{"to": "4 Si", "distance_Å": 2.33, "stretching_constant_eV_per_Å2": 5.5}], "C's_neighbours_in_the_pure_crystal": [{"to": "4 Si", "distance_Å": 1.89, "stretching_constant_eV_per_Å2": 10.0}], "principal_stiffnesses_against_moving_that_atom_alone_eV_per_Å2": {"Br": [15.0, 15.0, 15.0], "C in the pure crystal": [25.4, 25.4, 25.4]}}, "HSE06": {"mean_conductivity_at_300_K_without_free_carriers_W_per_m_K": {"pure": 517, "1e17 per cm³": 513, "1e18 per cm³": 484, "1e19 per cm³": 372, "1e20 per cm³": 185, "1e21 per cm³": 60.4}, "defects_per_cm3_that_lower_it_by": {"a tenth": 1.8e+18, "half": 4e+19}, "with_1e20_defects_per_cm3": {"fall_at_300_K_percent": 64, "added_thermal_resistivity_at_300_K_m_K_per_kW": 3.5, "conductivity_at_300_K_with_part_of_the_scattering_W_per_m_K": {"the change of mass alone": 214, "the change of the bonds alone": 287}, "other_conductivities_W_per_m_K": {"at 200 K": {"pure": 986, "with_defects": 258}, "at 400 K": {"pure": 344, "with_defects": 148}, "at 600 K": {"pure": 207, "with_defects": 109}, "with boundaries that limit free paths to 20 nm, at 300 K": {"pure": 39.1, "with_defects": 29.1}, "with boundaries that limit free paths to 100 nm, at 300 K": {"pure": 121, "with_defects": 60.0}, "with boundaries that limit free paths to 1000 nm, at 300 K": {"pure": 305, "with_defects": 95.2}}, "below_which_half_of_the_heat_is_carried_by_relaxation_times_at_300_K": {"frequency_THz": {"pure": 5.8}, "free_path_nm": {"pure": 510}}, "mean_scattering_rates_of_phonons_at_300_K_per_ns": {"2 THz": {"by_the_defects": 0.63, "by_their_mass_alone": 0.45, "by_their_bonds_alone": 0.11, "in_the_pure_crystal": 1.9}, "3 THz": {"by_the_defects": 5.2, "by_their_mass_alone": 3.1, "by_their_bonds_alone": 0.61, "in_the_pure_crystal": 8.5}, "4 THz": {"by_the_defects": 51, "by_their_mass_alone": 16, "by_their_bonds_alone": 2.4, "in_the_pure_crystal": 7.4}, "6 THz": {"by_the_defects": 180, "by_their_mass_alone": 250, "by_their_bonds_alone": 30, "in_the_pure_crystal": 22}, "8 THz": {"by_the_defects": 120, "by_their_mass_alone": 110, "by_their_bonds_alone": 170, "in_the_pure_crystal": 28}, "12 THz": {"by_the_defects": 110, "by_their_mass_alone": 61, "by_their_bonds_alone": 94, "in_the_pure_crystal": 91}}}, "lowest_resonance": {"frequency_THz": 5.1}, "the_guest's_neighbours": [{"to": "4 Si"}], "C's_neighbours_in_the_pure_crystal": [{"to": "4 Si", "distance_Å": 1.88, "stretching_constant_eV_per_Å2": 10.5}], "principal_stiffnesses_against_moving_that_atom_alone_eV_per_Å2": {"Br": [15.2, 15.2, 15.2], "C in the pure crystal": [26.1, 26.1, 26.1]}}, "PBEsol": {"mean_conductivity_at_300_K_without_free_carriers_W_per_m_K": {"pure": 463, "1e17 per cm³": 459, "1e18 per cm³": 432, "1e19 per cm³": 333, "1e20 per cm³": 167, "1e21 per cm³": 55.2}, "defects_per_cm3_that_lower_it_by": {"a tenth": 1.7e+18, "half": 4.1e+19}, "with_1e20_defects_per_cm3": {"fall_at_300_K_percent": 64, "added_thermal_resistivity_at_300_K_m_K_per_kW": 3.8, "conductivity_at_300_K_with_part_of_the_scattering_W_per_m_K": {"the change of mass alone": 194, "the change of the bonds alone": 257}, "other_conductivities_W_per_m_K": {"at 200 K": {"pure": 892, "with_defects": 236}, "at 400 K": {"pure": 306, "with_defects": 132}, "at 600 K": {"pure": 182, "with_defects": 96.1}, "with boundaries that limit free paths to 20 nm, at 300 K": {"pure": 37.5, "with_defects": 28.0}, "with boundaries that limit free paths to 100 nm, at 300 K": {"pure": 113, "with_defects": 57.2}, "with boundaries that limit free paths to 1000 nm, at 300 K": {"pure": 279, "with_defects": 89.7}}, "below_which_half_of_the_heat_is_carried_by_relaxation_times_at_300_K": {"frequency_THz": {"pure": 5.5}, "free_path_nm": {"pure": 510}}, "mean_scattering_rates_of_phonons_at_300_K_per_ns": {"2 THz": {"by_the_defects": 0.76, "by_their_mass_alone": 0.53, "by_their_bonds_alone": 0.13, "in_the_pure_crystal": 2.6}, "3 THz": {"by_the_defects": 7.3, "by_their_mass_alone": 3.7, "by_their_bonds_alone": 0.75, "in_the_pure_crystal": 8.7}, "4 THz": {"by_the_defects": 110, "by_their_mass_alone": 21, "by_their_bonds_alone": 3.0, "in_the_pure_crystal": 7.2}, "6 THz": {"by_the_defects": 120, "by_their_mass_alone": 260, "by_their_bonds_alone": 54, "in_the_pure_crystal": 25}, "8 THz": {"by_the_defects": 130, "by_their_mass_alone": 89, "by_their_bonds_alone": 150, "in_the_pure_crystal": 32}, "12 THz": {"by_the_defects": 89, "by_their_mass_alone": 71, "by_their_bonds_alone": 81, "in_the_pure_crystal": 100}}}, "lowest_resonance": {"frequency_THz": 4.7}, "the_guest's_neighbours": [{"to": "4 Si"}], "C's_neighbours_in_the_pure_crystal": [{"to": "4 Si", "distance_Å": 1.89, "stretching_constant_eV_per_Å2": 10.1}], "principal_stiffnesses_against_moving_that_atom_alone_eV_per_Å2": {"Br": [13.9, 13.9, 13.9], "C in the pure crystal": [24.3, 24.3, 24.3]}}}, "structure": {"host": {"cell_in_Å": {"r²SCAN": {"a": 4.354}, "HSE06": {"a": 4.344}, "PBEsol": {"a": 4.358}}, "sites_in_r²SCAN": [["Si", "4a", 0.0, 0.0, 0.0], ["C", "4c", 0.25, 0.25, 0.25]], "starting_structure": "a measured one from the Crystallography Open Database"}, "the_guest's_place_in_r²SCAN_as_fractions_of_the_cell": [0.25, 0.25, 0.25], "nearby_atoms_in_r²SCAN_in_Å_from_the_guest_with_x_along_a_and_y_in_the_plane_of_a_and_b": [["Br", 0.0, 0.0, 0.0], ["Si", -1.35, -1.35, -1.34], ["Si", 1.35, 1.35, -1.35], ["Si", 1.34, -1.35, 1.35], ["Si", -1.35, 1.34, 1.35], ["C", 2.21, 2.21, 0.0], ["C", -2.21, 0.0, -2.21], ["C", 0.0, 2.21, -2.21], ["C", 2.21, 0.0, 2.21], ["C", 2.21, -2.21, 0.0], ["C", 0.0, -2.21, -2.21], ["C", 2.21, 0.0, -2.21], ["C", -2.21, 2.21, 0.0], ["C", 0.0, 2.21, 2.21], ["C", -2.21, -2.21, 0.01], ["C", -0.01, -2.21, 2.21], ["C", -2.21, -0.01, 2.21]]}, "notes": {"on all the methods": ["These values are for this defect alone, spread at random, with no clusters or precipitates. The higher concentrations may be far more than the crystal can dissolve.", "A charged defect comes with free carriers or with other defects that balance its charge, and their own scattering is left out, as is any heat that carriers conduct. For a shallow dopant, the free carriers can scatter more than the dopant does.", "The charge's pull on the ions is included only within the supercell. In 16 tests in r²SCAN, carrying it on to 11 Å by Coulomb's law typically raised the added resistivity by about 10% (from −4 to +21%), so it's probably a little low here, unless other charges screen that pull. The rates at the lowest frequencies typically rose by half, and at most nearly threefold, while some others fell. In 56 more tests it moved the lowest resonance by over 10% in about a tenth, and at most by a factor of two.", "Spin–orbit coupling is left out.", "In r²SCAN, the added resistivity at 1e20 per cm³ changes by 6% without the finest mesh of wavevectors, by relaxation times.", "In the small supercell, one k-point leaves a force of up to 0.13 eV/Å in r²SCAN on the structure that was relaxed with several. So the defect feels its periodic images strongly there, and the other methods' differences from r²SCAN are less sure.", "The pure crystal's own force constants and scattering rates were calculated once beforehand, in 93 core-hours, which the runs below leave out.", "VASP prints its BRMIX warning once in a charged cell's first, rough run, since that starts from neutral atoms' density. That one is harmless."]}, "run_times": ["r²SCAN relaxation in VASP, 2 runs (64 to 216 atoms): 169 to 917 s each on 32 vCPUs (AMD EPYC).", "r²SCAN relaxation in VASP (64 atoms): 34 s on 16 vCPUs (Intel Xeon).", "r²SCAN force constants in VASP (64 atoms): 316 s on 16 vCPUs (Intel Xeon).", "the change in the force constants, and the supercell's stability, 4 runs: 1 to 2 s each on 4 vCPUs (AMD EPYC, Intel Xeon).", "r²SCAN force constants in VASP, 3 runs (216 atoms): 830 to 1,181 s each on 32 vCPUs (AMD EPYC, Intel Xeon).", "the T-matrix, and the Boltzmann equation in phono3py, 3 runs: 429 to 461 s each on 16 vCPUs (AMD EPYC).", "the scattering's phase shifts, for any resonances, 3 runs: 61 to 78 s each on 16 vCPUs (AMD EPYC, Intel Xeon).", "HSE06 relaxation in VASP (64 atoms): 111 s on 16 vCPUs (Intel Xeon).", "HSE06 force constants in VASP (64 atoms): 828 s on 16 vCPUs (AMD EPYC).", "PBEsol relaxation in VASP (64 atoms): 42 s on 16 vCPUs (AMD EPYC).", "PBEsol force constants in VASP (64 atoms): 137 s on 16 vCPUs (AMD EPYC)."]}